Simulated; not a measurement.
{"formula": "Tl4SnS4", "space_group": "P2_1/c", "property": "relaxed structure and formation energy", "method": {"name": "r²SCAN+rVV10", "program": "our DFT code"}, "notes": ["A learned potential took the relaxation's first steps, and DFT finished it. No distortion of lower symmetry was looked for, except any that an order of spins or orbitals brings, so the crystal may be unstable against one.", "The values with spin–orbit coupling rest on a further run, with no atom moved. All the others leave it out. In our tests on six compounds, our DFT code and VASP differed by 0.01 eV per atom on average in the coupling's effect on the formation energy.", "The hull is built from a list of measured and predicted phases of these elements, in the same method. Most of those were relaxed by a learned potential and then loosely by DFT, which in a few left the potential's cell as it was.", "Without spin–orbit coupling, which lowers free atoms of Tl, Pb, Bi and Po, the cohesive energy is too high.", "A label such as Tl1 counts that element's sites, in the structure's order.", "The formation energy is relative to hcp Tl, grey Sn and orthorhombic S₈.", "The gap in r²SCAN+rVV10 is typically 20 to 30% too narrow, by our tests.", "With spin–orbit coupling a gap in r²SCAN+rVV10 is usually too narrow, so it needn't be nearer the real one than the gap without."], "caution": "Some of these results are doubtful; see the notes after them.", "values": {"formation_energy_eV_per_atom": -0.499, "energy_above_hull_meV_per_atom": 0, "cohesive_energy_eV_per_atom": 3.3, "band_gap_eV": 1.8, "gap_is_direct": false, "least_direct_gap_eV": 1.88, "density_g_per_cm3": 6.96, "volume_Å3_per_atom": 28.22, "magnetic_order": "none", "formation_energy_with_spin_orbit_eV_per_atom": -0.435, "band_gap_with_spin_orbit_eV": 1.66, "least_direct_gap_with_spin_orbit_eV": 1.74, "dimensions_of_bonding": 3, "is_polar": false, "nearest_neighbours_Å": {"Sn–S": 2.4, "Tl–S": 2.98}, "neighbours": {"Tl1": "5 S (3 at 3.03 to 3.09 and 2 at 3.54 to 3.58 Å) and 3 Tl (1 at 3.43, 1 at 3.44 and 1 at 3.69 Å) [1 more S at 3.81 Å]", "Tl2": "5 S at 3.06 to 3.53 Å and 2 Tl at 3.43 and 3.71 Å [2 more S at 3.84 to 3.87 Å]", "Tl3": "5 S at 2.98 to 3.41 Å and 2 Tl at 3.44 and 3.54 Å [1 more S at 3.70 Å]", "Tl4": "6 S at 3.08 to 3.50 Å and 2 Tl at 3.54 and 3.71 Å [TlS₆ octahedron, uneven bonds, angles 74 to 110°]", "Sn": "4 S (2 at 2.40 and 2 at 2.41 Å) [SnS₄ tetrahedron, angles 106 to 113°]", "S1": "1 Sn at 2.41 Å and 4 Tl at 3.03 to 3.15 Å", "S2": "1 Sn at 2.41 Å and 5 Tl (4 at 3.03 to 3.15 and 1 at 3.54 Å)", "S3 and S4": "1 Sn at 2.40 Å and 6 Tl at 2.98 to 3.58 Å"}, "shortest_distances_of_other_pairs_Å": {"Tl–Sn": 3.74}, "lowest_mixture_of_other_formulas": [{"formula": "Tl2SnS3", "space_group": "Pnma", "share_of_atoms": 0.667, "formation_energy_eV_per_atom": -0.519, "structure_is_from": "our own calculations"}, {"formula": "Tl2S", "space_group": "P3", "share_of_atoms": 0.333, "formation_energy_eV_per_atom": -0.418, "structure_is_from": "the Materials Project"}], "energy_above_that_mixture_meV_per_atom": -13}, "measured": ["Measured at 293 K: a = 8.357 Å, b = 8.246 Å, c = 15.334 Å and β = 103.69° (Revue de Chimie Minerale 21, 21, 1984; COD 1518041). The relaxed volume is 1.0% smaller. In the measured cell, the relaxed fractional coordinates put every atom within 0.06 Å of its measured place.", "Measured: band gap 1.31 eV.", "Measured: band gap 2.0 eV.", "Measured: density 6.9 g/cm³.", "Measured: density 6.8 g/cm³ (monoclinic, calculated from X-ray cell).", "Measured: density 6.91 g/cm³ (monoclinic, calculated from lattice parameters, X-ray).", "Measured: volume 28.52 Å³/atom (293 K, diffraction)."], "structure": {"cell": {"a": 8.313, "b": 8.215, "c": 15.312, "beta": 103.65}, "sites": [["Tl", "4e", 0.0269, 0.0184, 0.1227], ["Tl", "4e", 0.1996, 0.101, 0.6344], ["Tl", "4e", 0.3903, 0.6731, 0.6129], ["Tl", "4e", 0.3964, 0.7032, 0.3609], ["Sn", "4e", 0.2084, 0.1157, 0.3793], ["S", "4e", 0.0559, 0.6869, 0.2171], ["S", "4e", 0.1762, 0.6196, 0.9674], ["S", "4e", 0.3025, 0.1481, 0.9687], ["S", "4e", 0.405, 0.0545, 0.2913]], "relaxed_in": "r²SCAN+rVV10", "before_relaxation": {"source": "a measured one from the Crystallography Open Database", "space_group": "P2_1/c", "cell": {"a": 8.357, "b": 8.246, "c": 15.334, "beta": 103.69}, "sites": [["Tl", "4e", 0.0264, 0.0168, 0.1227], ["Tl", "4e", 0.1985, 0.1007, 0.6357], ["Tl", "4e", 0.3912, 0.6753, 0.6126], ["Tl", "4e", 0.3934, 0.7033, 0.36], ["Sn", "4e", 0.2093, 0.1157, 0.3798], ["S", "4e", 0.053, 0.688, 0.2164], ["S", "4e", 0.177, 0.62, 0.9659], ["S", "4e", 0.302, 0.154, 0.9696], ["S", "4e", 0.402, 0.054, 0.2912]]}}, "notes_on_the_results": {"notes": ["Through its 5 to 6 S, each Tl shares faces with 0 to 3 Tl, edges with 2 to 5 Tl and 1 to 2 Sn, and corners with 8 to 13 Tl (Tl–S–Tl 60 to 160°) and 1 to 4 Sn. Through its 4 S, Sn shares edges with 6 Tl, and corners with 9 Tl.", "The Tl₂SnS₃ in the mixture lies 18 meV per atom below a measured form, which is in space group C2/m (COD 1540278).", "Another structure of this formula, one built by analogy with a form of Tl₄GeS₄, in space group Cc, lies 11 meV per atom above the crystal.", "The relaxed crystal is itself among the listed phases, one from the Materials Project, and the Materials Project or the COD lists a sample in its space group.", "No moments survive from a start with parallel spins.", "The band gap is indirect, from a point near k = (0.2, 0.17, −0.05) to a point near k = (0.46, 0.34, 0.01). At their nearest, the two edges' k-points lie 0.25 Å⁻¹ apart. The least direct gap lies at Γ. Here k is in the reciprocal axes of the conventional cell.", "Its band edges weren't searched for again with spin–orbit coupling, so its gap with that may be too wide."], "on_the_method": {"known_error": "On compounds with a large volume per atom in our tests, it missed measured formation enthalpies by 0.06 eV per atom and volumes by 1.7% on average. Its competing phases and elements may have used any of our builds. Put on one zero, their energies agreed within 0.13 meV per atom in nine of ten, but about one magnetic run in fifty ended in another state."}}, "run_times": {"relaxation_and_ground_state": ["The learned potential PET-MAD, first guess at the structure, which DFT may not use (36 atoms): 13 s on 4 vCPUs (Intel Xeon).", "Our DFT code, r²SCAN+rVV10 single point, 2 runs (36 atoms): 8 s (9 k-points) and 17 s (12 k-points, spin-polarised) on 16 vCPUs (AMD EPYC).", "Our DFT code, r²SCAN+rVV10 relaxation, 2 runs (36 atoms): 23 s (48 k-points, 2 steps) and 28 s (12 k-points, 7 steps) on 16 vCPUs (AMD EPYC).", "Our DFT code, r²SCAN+rVV10 single point with band energies, 3 runs (36 atoms, 12 k-points): from 29 s (bands at 36 k-points) to 45 s (bands at 44 k-points) on 16 vCPUs (AMD EPYC), summing to 1.7 min.", "Our DFT code, r²SCAN+rVV10+SOC single point with band energies (36 atoms, 9 k-points, bands at 14 k-points): 45 s on 16 vCPUs (AMD EPYC).", "Together these used 61 vCPU-minutes."]}}